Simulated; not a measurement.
{"formula": "Zr2NiCu3Al2", "space_group": "P3m1", "property": "optical response and colour of a metal", "method": {"name": "r²SCAN", "program": "dft", "known_error": "In our tests on 21 metals, its reflectance near 633 nm missed the measured one by 4 percentage points in the median, but by 19 to 28 in copper, TiN and AuAl₂, and in an earlier test by 38 in VN."}, "notes": ["The spectrum is that of independent particles, without local fields or spin–orbit coupling. The free electrons' damping isn't calculated, but taken as 0.1 eV. The transitions between bands are smeared by 0.1 eV, and their lifetimes, which would smooth peaks and dips, are left out.", "A reflectance is a flat surface's at normal incidence, and the colour is that of its mirror reflection in daylight. They and ε are means over polarisations. The film is free-standing and has that mean ε, and the sunlight is AM1.5G. The sphere is far smaller than the wavelength, and a value for a range is a mean over photon energy.", "r²SCAN puts the filled d bands of Cu too high, so any transitions from them begin too low, in a true metal by some tenths of an eV.", "The lowest plasmon is taken as the first energy at which ε₁ rises through zero with an ε₂ under 2, or under 5 if that zero is sharp. The strongest peak of energy loss can lie far higher. Over 8 eV ε₁ often grazes zero, so the plasmon can be many eV wide, and another zero could have counted. Its energy hasn't been tested against measurement."], "structure": {"cell": {"a": 4.178, "c": 7.971}, "sites": [["Zr", "1a", 0, 0, 0], ["Zr", "1b", "1/3", "2/3", 0.4932], ["Ni", "1a", 0, 0, 0.3262], ["Cu", "1a", 0, 0, 0.6588], ["Cu", "1b", "1/3", "2/3", 0.1619], ["Cu", "1b", "1/3", "2/3", 0.8357], ["Al", "1c", "2/3", "1/3", 0.2558], ["Al", "1c", "2/3", "1/3", 0.7521]], "relaxed_in": "r²SCAN", "starting_structure": "a calculated one from the Open Quantum Materials Database"}, "values": {"unscreened_plasma_energy_of_free_electrons_eV": 3.0, "least_unscreened_plasma_energy_over_polarisations_eV": 1.85, "polarisation_of_plasmon_and_onset": "across c", "lowest_plasmon_eV": 14.92, "interband_onset_eV": null, "reflectance_percent": {"450 nm": 50, "550 nm": 49, "633 nm": 47, "650 nm": 47}, "permittivity_at_633_nm": {"ε1": 10, "ε2": 18}, "interband_ε2": {"0.5 eV": 46, "0.75 eV": 38, "1 eV": 24, "1.25 eV": 19, "1.5 eV": 15, "2 eV": 19, "3 eV": 17, "5 eV": 10}, "colour_CIELAB": {"L*": 76, "a*": -2, "b*": -1, "C*": 2}, "sunlight_absorbed_by_an_opaque_piece_percent": 49, "daylight_through_a_10_nm_film_percent": 22, "width_of_hyperbolic_range_eV": 0.0, "absorption_of_a_small_sphere_in_water_um2_per_um3": {"400 to 700 nm": 12, "700 to 1350 nm": 6.0}, "mean_interband_ε2_from_800_to_2500_nm": 27}, "ground_state": {"method": "r²SCAN", "program": "dft", "energy_above_hull_meV_per_atom": 14, "magnetic_order": "none"}, "notes_on_the_results": {"notes": ["The free electrons' plasma energy is 3.00 eV (3.4 across c and 1.8 along c). The plasmon is given for light polarised across c, where the crystal conducts best. That polarisation's ε₁ first rises through zero at 1.03 eV, but with an ε₂ of 20 that is too damped to count as a plasmon. The lowest zero that is sharp, or has little loss, is the plasmon at 14.92 eV.", "Up to 8 eV, the mean ε₂ of the transitions between bands has local peaks of 51 at 0.4 eV and 21 at 2.4 eV. For light polarised across c, the ε₂ of the transitions between bands is already over 1 at 0.3 eV, the lowest energy that is looked at, so no onset is given. A clear window, in which it stays under 1 just above the plasmon, is looked for only where the plasmon lies under 5 eV.", "At 633 nm, depending on the polarisation, it reflects 46% across c and 49% along c, a contrast of 3 points.", "Between 0.5 and 5 eV, a small sphere of it in water absorbs with its most prominent peak at 1.48 eV, where its cross-section for each volume is 7.4 μm² per μm³ and ε is 6.0 + 14i for the polarisation that absorbs most. By 5 eV that cross-section has risen further, to 51. The sphere's plasmon needs ε₁ near −3.5 and a small ε₂.", "From 2.98 eV to 5.06 eV, ε₁ is negative for one polarisation and positive for another, and that is the widest of several such stretches. But to count as hyperbolic it has to be larger in size than ε₂ in both, and no such range is 0.05 eV wide. Within that stretch it comes nearest at 3.28 eV, where ε is 3.5 + 13i across c and −4.9 + 16i along c."]}, "run_times": {"this_property": ["r²SCAN single point with independent-particle optics (8 atoms, 576 k-points, 107 bands, k·p interpolation between the k-points): 67 s on 4 vCPUs (AMD EPYC)."]}}